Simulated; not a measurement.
{"formula": "Rb3NbPoSe3", "space_group": "R3m", "property": "spin–orbit splittings at the band edges", "method": {"name": "r²SCAN with spin–orbit coupling", "program": "dft", "known_error": "In our tests on 11 semiconductors with no atom heavier than tellurium, r²SCAN's split-off energies were typically 5% under the measured ones (in Carrier and Wei, arXiv:cond-mat/0403409), while its gaps are usually too narrow, and its spin splittings have had only one test against measurement (Sakano et al., arXiv:1205.3005)."}, "notes": ["The bands, and so the gap, were made self-consistent with spin–orbit coupling, with no atom moved.", "Coordinates of k are in the reciprocal axes of the conventional cell.", "The remaining notes are on the crystal's structure and ground state.", "Nearly all the compounds of Po from which the hull is built are copies of like elements' compounds, so a missing competing phase is likelier than usual.", "Without spin–orbit coupling, the gap in r²SCAN+rVV10 of a compound of Pb, Bi or Po can be far wider than the real one, as it is in PbTe and Bi₂Te₃.", "With spin–orbit coupling a gap in r²SCAN+rVV10 is usually too narrow, so it needn't be nearer the real one than the gap without."], "values": {"r²SCAN_gap_without_the_coupling_eV": 1.98, "r²SCAN_gap_with_the_coupling_eV": 1.57, "valence_top_at": "zone-boundary point k = (0, 1, 0.5)", "conduction_bottom_at": "zone-boundary point k = (0, 1, 0.5)", "valence_spin_splitting_meV": 0, "valence_spin_splitting_coefficient_α_eV_Å": "under 0.05", "conduction_spin_splitting_meV": 1, "conduction_spin_splitting_coefficient_α_eV_Å": 0.06}, "structure": {"cell": {"a": 11.22, "c": 8.206}, "sites": [["Rb", "9b", 0.1476, 0.8524, 0], ["Nb", "3a", 0, 0, 0.623], ["Po", "3a", 0, 0, 0.286], ["Se", "9b", 0.2175, 0.7825, 0.3895]], "relaxed_in": "r²SCAN+rVV10", "starting_structure": "a guess, made by putting other elements into another crystal's structure, with its cell estimated from like compounds, by learned potentials and a fit to DFT's volumes"}, "ground_state": {"method": "r²SCAN+rVV10", "program": "dft", "energy_above_hull_meV_per_atom": 52, "magnetic_order": "none"}, "notes_on_the_results": {"notes": ["Without the coupling, the valence edge at the zone-boundary point k = (0, 1, 0.5) has three levels within 101 meV. With it, the second pair of levels there lies 442 meV lower than the first, and the third 616 meV lower. The closest fit to one threefold level has a split-off energy of 390 meV. That doesn't count as a value, since the fit misses one of the levels by 192 meV.", "Without the coupling, the conduction edge isn't a threefold level that lies clear of the other bands, so it gets no split-off energy.", "Spins at the valence edge: the band's two branches lie within 1 meV of each other. Near the zone-boundary point k = (0, 1, 0.5) they have no splitting that is linear in k, or one with a coefficient under 0.05 eV Å. The fit gives about 0.013, which is too small to be resolved here.", "Spins at the conduction edge: the band's two branches lie 1.3 meV apart. The edge lies 0.012 Å⁻¹ from the zone-boundary point k = (0, 1, 0.5), where time reversal makes them meet, and under 1 meV lower than the band there. Near that point they part by 2αk, with a linear coefficient α of 0.06 eV Å across [0 0 1] and next to nothing along it. The two branches carry next to no spin."]}, "run_times": {"this_property": ["r²SCAN single point, 2 runs (8 atoms): 18 s (28 k-points) and 27 s (175 k-points) on 4 vCPUs (Intel Xeon).", "r²SCAN single point with band energies, 2 runs (8 atoms, 28 k-points): 12 s (bands at 3 k-points) and 29 s (bands at 33 k-points) on 4 vCPUs (Intel Xeon).", "r²SCAN+SOC single point with band energies (8 atoms, 28 k-points, with a search for the band edges over many further k-points): 1.8 min on 16 vCPUs (Intel Xeon).", "Together these used 35 vCPU-minutes."]}}